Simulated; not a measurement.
{"formula": "Ga3Al7", "space_group": "C2/m", "property": "plasma frequency and Fermi velocity", "method": {"name": "r²SCAN", "program": "The DFT code and BoltzTraP2 26.3.1", "known_error": "In our tests on 28 metals, its plasma frequencies missed the measured ones by 13% in the median and were mostly too high, most of all in the magnets Fe and FeSn, at 1.7 and 2.6 times the measured."}, "notes": ["BoltzTraP2 interpolated the bands from 16419 irreducible k-points. The sums over the Fermi surface are at 300 K, without spin–orbit coupling. The plasma frequency is Drude's, unscreened. All electrons are taken to have one mean free path λ, which isn't calculated. Correlations that make electrons heavier are left out."], "structure": {"cell": {"a": 14.469, "b": 4.047, "c": 5.688, "beta": 103.04}, "sites": [["Ga", "2a", 0, 0, 0], ["Ga", "4i", 0.1965, 0, 0.6042], ["Al", "2c", 0, 0, 0.5], ["Al", "4i", 0.2009, 0, 0.1036], ["Al", "4i", 0.4003, 0, 0.1975], ["Al", "4i", 0.3992, 0, 0.6984]], "relaxed_in": "r²SCAN", "starting_structure": "a calculated one from the Alexandria database"}, "values": {"plasma_frequency_eV": 11.0, "rms_fermi_velocity_1e5_m_per_s": 14.3, "resistivity_times_mean_free_path_1e-16_ohm_m2": 6.11, "lowest_plasma_frequency_eV": 10.65, "highest_plasma_frequency_eV": 11.22, "resistivity_times_mean_free_path_along_best_axis_1e-16_ohm_m2": 5.89, "resistivity_times_mean_free_path_along_worst_axis_1e-16_ohm_m2": 6.51}, "ground_state": {"method": "r²SCAN", "program": "dft", "energy_above_hull_meV_per_atom": 61, "magnetic_order": "none"}, "notes_on_the_results": {"notes": ["The plasma frequency is 11.22 eV at 9° from c, 11.13 along b and 10.65 at 9° from the normal to the bc plane, with a root mean square of 11.00. On their own k-mesh, these sums have 0.37 states per eV and atom at the Fermi level.", "The resistivity times λ is 5.89 × 10⁻¹⁶ Ω m² at 8° from c, 5.97 along b and 6.51 at 8° from the normal to the bc plane, with a harmonic mean of 6.11."]}, "run_times": {"this_property": ["r²SCAN single point with band energies, 22 runs (10 atoms, 280 k-points): from 6 s (bands at 128 k-points) to 28 s (bands at 2,052 k-points) on 16 vCPUs (AMD EPYC), summing to 6.3 min.", "BoltzTraP2, band interpolation and Boltzmann transport, 4 runs (10 atoms, 8 bands): from 17 s (128 irreducible k-points) to 72 s (2,806 irreducible k-points) on 4 vCPUs, summing to 2.1 min.", "BoltzTraP2, band interpolation and Boltzmann transport, 2 runs (10 atoms, 8 bands): 3.6 min (7,641 irreducible k-points) and 16 min (16,419 irreducible k-points) on 32 vCPUs (AMD EPYC).", "Together these used 12 vCPU-hours."]}}